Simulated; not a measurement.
{"formula": "SrBi2B4O10", "space_group": "P-1", "property": "surface energy and band edges", "of": {"face": "(0 0 1)", "termination": "O, with O at 0.31 Å and BiO at 0.46 Å beneath it as cut"}, "method": {"name": "r²SCAN on a slab, with HSE06 for the band edges that are marked so", "program": "dft", "known_error": "In our tests on ten faces, ionisation energies were on average 0.4 eV off in HSE06 and 0.8 in r²SCAN, and up to 1.1 and 1.7 too low (MgO), and seven faces' affinities 0.3 and 0.4 eV off on average, and up to 0.9 and 1.2; the surface energy is untested."}, "notes": ["The band edges are the crystal's own, and leave out the face's states in the gap.", "The cut breaks 13.0 Bi–O (2.20 to 2.65 Å) bonds per nm², for the two new faces together.", "The slab is bare and stoichiometric. A learned potential (PET-OMat) chose its cut and starting positions, from which r²SCAN relaxed it, with its middle held. A reconstruction may have been missed.", "The remaining notes are on the crystal's structure and ground state.", "With spin–orbit coupling a gap in r²SCAN is usually too narrow, so it needn't be nearer the real one than the gap without."], "values": {"surface_energy_J_per_m2": 0.67, "ionisation_energy_eV": 6.06, "electron_affinity_eV": 1.87, "ionisation_energy_hse06_eV": 6.54, "electron_affinity_hse06_eV": 1.57, "gap_at_face_eV": 3.68, "filled_surface_states_above_valence_top_eV": 0.19, "empty_surface_states_below_conduction_bottom_eV": 0.32, "tensile_surface_stress_averaged_over_directions_N_per_m": 0.9, "outer_atoms_move_out_from_slab_middle_A": {"O": -0.41}}, "structure": {"cell": {"a": 6.814, "b": 6.896, "c": 9.823, "alpha": 96.16, "beta": 109.12, "gamma": 101.61}, "sites": [["Sr", "2i", 0.0344, 0.3488, 0.166], ["Bi", "2i", 0.2653, 0.8613, 0.3361], ["Bi", "2i", 0.3017, 0.4775, 0.5978], ["B", "2i", 0.1542, 0.8921, 0.6326], ["B", "2i", 0.2005, 0.1998, 0.8248], ["B", "2i", 0.3975, 0.7042, 0.073], ["B", "2i", 0.4136, 0.2498, 0.0956], ["O", "2i", 0.0595, 0.317, 0.7493], ["O", "2i", 0.0824, 0.6842, 0.6056], ["O", "2i", 0.1149, 0.985, 0.7516], ["O", "2i", 0.211, 0.6681, 0.0947], ["O", "2i", 0.2202, 0.2085, 0.982], ["O", "2i", 0.2513, 0.9941, 0.5517], ["O", "2i", 0.3553, 0.6073, 0.4142], ["O", "2i", 0.3964, 0.7269, 0.933], ["O", "2i", 0.4125, 0.2799, 0.8176], ["O", "2i", 0.4226, 0.2774, 0.2363]], "relaxed_in": "r²SCAN", "starting_structure": "a calculated one from the Materials Project", "slab": {"atoms": 102, "thickness_A": 27.4, "surface_cell": {"a": 6.81, "b": 6.9, "gamma": 101.6}}}, "ground_state": {"method": "r²SCAN", "program": "dft", "energy_above_hull_meV_per_atom": 0, "magnetic_order": "none"}, "notes_on_the_results": {"notes": ["The values leave out spin–orbit coupling, which takes the crystal's gap from 4.19 to 3.59 eV, and can move both band edges.", "The remaining notes are on the crystal's structure and ground state.", "Without spin–orbit coupling, a wide gap in r²SCAN of an oxide of Bi is typically within about 10% of the measured edge of absorption."]}, "run_times": {"this_property": ["The learned potential PET-OMat, first guess at the structure, which DFT may not use (34 atoms): 14 s on 4 vCPUs (AMD EPYC).", "The learned potential PET-OMat, screening and relaxations of candidate slabs, 5 runs: from 2.9 min (at most 128 atoms, 1 face) to 18 min (at most 128 atoms, 12 faces) on 16 vCPUs (AMD EPYC), summing to 34 min.", "r²SCAN relaxation in a fixed cell, 6 runs (cell with vacuum): from 35 s (68 atoms, 9 k-points, 8 steps) to 83 s (68 atoms, 6 k-points, 18 steps) on 16 vCPUs (AMD EPYC), summing to 5.5 min.", "r²SCAN single point, 12 runs: from 8 s (34 atoms, 36 k-points) to 42 s (102 atoms, 9 k-points, cell with vacuum) on 16 vCPUs (AMD EPYC), summing to 4.0 min.", "r²SCAN single point with band energies, 3 runs (102 atoms, cell with vacuum): from 60 s (9 k-points, bands at 20 k-points) to 77 s (9 k-points, bands at 17 k-points) on 16 vCPUs (AMD EPYC), summing to 3.3 min.", "r²SCAN single point with band energies, 2 runs (34 atoms, 18 k-points, bands at 1 k-point): 17 to 19 s each on 4 vCPUs (AMD EPYC).", "HSE06 single point with band energies (34 atoms, 18 k-points, bands at 5 k-points): 46 s on 16 vCPUs (AMD EPYC).", "HSE06 single point, 3 runs (68 atoms, 4 k-points, cell with vacuum): 49 to 98 s each on 16 vCPUs (AMD EPYC), summing to 3.6 min.", "Together these used 14 vCPU-hours.", "These runs were for 3 cuts of its faces together."]}}